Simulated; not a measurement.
{"formula": "InWO4", "space_group": "P2_1/c", "property": "magnetic ground state among collinear orders", "method": {"name": "r²SCAN+U (U = 3 eV on W)", "program": "dft", "known_error": "On oxides and halides with a U in our tests, it told rightly whether a magnet has a net moment or is an antiferromagnet in 158 of 184, missed measured ordered moments by 0.3 μB on average, and gave an order to 10 of 11 that really have none. Its competing phases and elements may have used one too. Put on one zero, their energies agreed within 0.13 meV per atom in nine of ten, but about one magnetic run in fifty ended in another state."}, "notes": ["The moments are spins alone, and a site's is that within a sphere whose radius is about 0.4 of its atom's shortest bond. That holds only a third to three quarters of a 4d or 5d ion's spin.", "The values with spin–orbit coupling rest on a further run, with no atom moved and the spins started along c. All the others leave it out.", "The gap in r²SCAN+U may be too narrow, but a U on Mo or W can also open a gap in a crystal that is really a metal.", "The magnetic orders were compared without spin–orbit coupling, which is strong on W, and can change which is lowest.", "A U can give moments to a compound with one d electron that really has none, as it does the metal SrVO₃, and VO₂, whose ions really pair."], "caution": "Some of these results are doubtful; see the notes after them.", "structure": {"cell": {"a": 5.777, "b": 4.72, "c": 5.68, "beta": 110.22}, "sites": [["In", "2a", 0, 0, 0], ["W", "2d", 0.5, 0, 0.5], ["O", "4e", 0.1691, 0.1672, 0.3682], ["O", "4e", 0.3725, 0.7176, 0.6731]], "relaxed_in": "r²SCAN+U (U = 3 eV on W)", "starting_structure": "a calculated one from the Alexandria database"}, "values": {"magnetic_order": "antiferromagnetic", "kind_of_order_is_decided_in_this_method": true, "net_moment_μB_per_formula_unit": 0.0, "site_moments_μB": {"W": [0.47, -0.47]}, "with_spin_orbit": {"sizes_of_spin_moments_μB": {"W": 0.46}}, "without_it_on_the_same_k_points": {"sizes_of_spin_moments_μB": {"W": 0.47}}, "list_of_orders": [{"order": "the ground state's order (spins opposed in none of the W–W pairs at 3.69 Å, none at 4.72 Å and all at 5.78 Å)", "energy_meV_per_magnetic_atom": -9.8}, {"order": "spins opposed in half of the W–W pairs at 3.69 Å, all at 4.72 Å and all at 5.78 Å", "energy_meV_per_magnetic_atom": -1.3}, {"order": "spins opposed in half of the W–W pairs at 3.69 Å, none at 4.72 Å and none at 5.78 Å", "energy_meV_per_magnetic_atom": -0.9}, {"order": "parallel spins", "energy_meV_per_magnetic_atom": 0}, {"order": "spins opposed in all of the W–W pairs at 3.69 Å, none at 4.72 Å and none at 5.78 Å", "energy_meV_per_magnetic_atom": 4.2}]}, "ground_state": {"method": "r²SCAN+U", "program": "dft", "energy_above_hull_meV_per_atom": 38}, "notes_on_the_results": {"notes": ["By their coarse meshes of k-points, the list's energies can be several meV off.", "The crystal lies 38 meV per atom above another structure of this formula, one built by analogy with a form of AlWO₄, in space group Cmmm.", "Spins are parallel out to 5.68 Å, and opposed in all of the W–W pairs at 5.78 Å and in all at 5.97 Å. The spins form alternating (100) layers, 5.4 Å apart.", "This is the lowest state found from 11 collinear starts. The list's distances and energies, per W, are from rougher runs with fewer k-points, on the structure relaxed from parallel spins. With the two compared states relaxed and with the full k-points, this state lies 9.9 meV per W below parallel spins. The list leaves out further states, from +1.3 up.", "The electrons with a U may settle in several states, and this is the lowest that a search found in this cell."]}}